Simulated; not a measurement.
{"formula": "Rb2ReI4Br2", "space_group": "C2/m", "property": "magnetic ground state among collinear orders", "method": {"name": "r²SCAN+rVV10", "program": "dft", "known_error": "On insulators without a U in our tests, it told rightly whether a magnet has a net moment or is an antiferromagnet in 124 of 135, missed measured ordered moments by 0.4 μB on average, and gave an order to 9 of 22 that really have none. Its competing phases and elements may have used any of our builds. Put on one zero, their energies agreed within 0.13 meV per atom in nine of ten, but about one magnetic run in fifty ended in another state."}, "notes": ["The moments are spins alone, and a site's is that within a sphere whose radius is about 0.4 of its atom's shortest bond. That holds only a third to three quarters of a 4d or 5d ion's spin.", "The values with spin–orbit coupling rest on a further run, with no atom moved and the spins started along c. All the others leave it out.", "Without a U, the gap in r²SCAN+rVV10 of a compound with moments on an open d shell can be several times too narrow.", "With spin–orbit coupling a gap in r²SCAN+rVV10 is usually too narrow, so it needn't be nearer the real one than the gap without.", "The magnetic orders were compared without spin–orbit coupling, which is strong on Re, and can change which is lowest."], "caution": "Some of these results are doubtful; see the notes after them.", "values": {"magnetic_order": "antiferromagnetic", "kind_of_order_is_decided_in_this_method": true, "net_moment_μB_per_formula_unit": 0.0, "site_moments_μB": {"Re": [1.96, -1.96], "Br": [0.05, -0.05]}, "with_spin_orbit": {"sizes_of_spin_moments_μB": {"Re": 1.91}}, "without_it_on_the_same_k_points": {"sizes_of_spin_moments_μB": {"Re": 1.96}}, "list_of_orders": [{"order": "the ground state's order (spins opposed in half of the Re–Re pairs at 7.66 Å and half at 7.70 Å)", "energy_meV_per_magnetic_atom": -15.2}, {"order": "spins opposed in all of the Re–Re pairs at 7.66 Å and all at 7.70 Å", "energy_meV_per_magnetic_atom": -14.2}, {"order": "spins opposed in none of the Re–Re pairs at 7.66 Å and all at 7.70 Å", "energy_meV_per_magnetic_atom": -11.1}, {"order": "spins opposed in all of the Re–Re pairs at 7.66 Å and none at 7.70 Å", "energy_meV_per_magnetic_atom": -9.9}, {"order": "parallel spins", "energy_meV_per_magnetic_atom": 0}]}, "structure": {"cell": {"a": 11.169, "b": 11.42, "c": 7.639, "beta": 137.14}, "sites": [["Rb", "4h", 0, 0.2272, 0.5], ["Re", "2a", 0, 0, 0], ["I", "4g", 0, 0.2399, 0], ["I", "4i", 0.2809, 0, 0.0768], ["Br", "4i", 0.2076, 0, 0.4794]], "relaxed_in": "r²SCAN+rVV10", "starting_structure": "a calculated one from the Alexandria database"}, "ground_state": {"method": "r²SCAN+rVV10", "program": "dft", "energy_above_hull_meV_per_atom": 2}, "notes_on_the_results": {"notes": ["By their coarse meshes of k-points, the list's energies can be several meV off.", "Spins are parallel out to 7.64 Å, and opposed in all of the Re–Re pairs at 7.72 Å and in all at 7.99 Å. The spins form alternating (010) layers, 5.7 Å apart. With its spins parallel, the net moment is 3.00 μB per formula unit, which counts the spin outside the spheres too.", "This is the lowest state found from six collinear starts. The list's distances and energies, per Re, are from rougher runs with fewer k-points, on the structure to which parallel spins first relaxed. With the two compared states relaxed and with the full k-points, this state lies 15.0 meV per Re below parallel spins. The list leaves out the state without moments, which lies at +1258.", "Parallel spins gain 12.6 meV per Re by a distortion that changes the crystal's symmetry, to which an opposed order led, and the comparison allows for that."]}}